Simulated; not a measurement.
{"formula": "TlSmS2", "space_group": "R-3m", "property": "lattice thermal conductivity", "of": {"temperature_K": 600}, "method": {"name": "the phonons' Boltzmann equation with three-phonon, four-phonon and isotope scattering, and wave-like tunnelling between branches, on forces from r²SCAN+rVV10", "program": "Our DFT code, phono3py 4.13 and FourPhonon 1.3, with our own scripts for the force constants", "known_error": "In our tests near 300 K, some in PBEsol, crystals that were too anharmonic for this method or had imaginary modes came out at 0.3 to 4 times the measured value."}, "notes": ["The crystal is taken as perfectly ordered, and any mixing of its elements on one kind of site, as in a solid solution, would usually lower the conductivity, and greatly if their masses differ widely.", "Wavevectors q are in the reciprocal axes of the conventional cell.", "The vibrations are calculated without spin–orbit coupling, which can shift them with such heavy atoms.", "Our tests of these vibrations against measurement had no crystal with a partly filled 4f shell in the core.", "The remaining notes are on the crystal's structure and ground state.", "Sm is calculated as trivalent, with its 4f electrons held in the core, so their moment and levels are left out. Its PAW file is pslibrary's, regenerated with an added f projector that was set by agreement with VASP.", "Sm's empty 4f level may really lie below the conduction band, and narrow the gap.", "The gap in r²SCAN+rVV10 is typically 20 to 30% too narrow, by our tests.", "The ground state's values with spin–orbit coupling are our DFT code's without it, plus the changes that VASP finds in r²SCAN, since our DFT code can't add it with our PAW files that hold 4f electrons in the core."], "caution": "Some of these results are doubtful; see the notes after them.", "structure": {"cell": {"a": 4.081, "c": 22.326}, "sites": [["Tl", "3a", 0, 0, 0], ["Sm", "3b", 0, 0, 0.5], ["S", "6c", 0, 0, 0.2349]], "relaxed_in": "r²SCAN+rVV10", "starting_structure": "a calculated one from the Materials Project"}, "values": {"conductivity_W_per_m_K": null}, "ground_state": {"method": "r²SCAN+rVV10", "program": "our DFT code", "energy_above_hull_meV_per_atom": 0, "magnetic_order_without_4f_moments": "none"}, "notes_on_the_results": {"notes": ["The conductivity isn't settled, since at 600 K the calculated widths of its phonons are on average 9.6% of their frequencies, and we trust this perturbation theory only up to 8%. Without four-phonon scattering, whose calculated rates are unsure once they are so high, the mean width would be 5.2%. The fitted force constants give no imaginary phonon.", "The solution itself came to 0.95 W/(m K), as a mean over directions. That and the figures below may be far off, and count as no values. In our tests, crystals that were too anharmonic mostly came out at 0.4 to 0.9 times their measured conductivities, but CuI at 4 times. The force constants were fitted to the forces in 108 randomly displaced supercells, with Born charges found by perturbation theory in our DFT code with r²SCAN.", "By direction, the solution came to 1.09 W/(m K) in the plane of a and b, and 0.66 along c.", "The heat capacity is 1.52 MJ/(m³ K). In displacements as large as classical thermal motion's, the cubic forces are 29% of the harmonic ones. The strongest bonds set that figure, which says little of a loosely held atom. Over all the modes, most of which carry little heat, the phonons' widths are on average 9.6% of their frequencies, and would be 5.2% without four-phonon scattering. Four-phonon collisions make 30% of the scattering of those that carry the heat.", "Half of the heat is carried by phonons below 68 cm⁻¹, and nine tenths below 132, in a spectrum that reaches 283 and whose widest gap runs from 142 to 173. Half is carried by free paths of over 4.7 nm, in modes that hold 3.1% of the heat capacity. Half is carried by phonons that are faster than 1.9 km/s, and half by those that live longer than 2.3 ps. These medians follow whichever modes still carry the heat, so more scattering can raise them.", "By frequency, in steps of 25 cm⁻¹ from zero, the shares of the heat are 30, 10, 13, 19, 16, 4, 0, 3 and 3%, with 2% above 225. By branch, counted from the lowest at each wavevector, the first 6 carry 14, 12, 14, 8, 22 and 21%, and the other 6 together 8%.", "These are the 8 modes with the largest shares of the heat on this mesh of 3,969 wavevectors, each with its number of equivalent wavevectors, its frequency, speed and lifetime, and their joint share: branch 3 at q = (0, 0, 1/3), ×2, 18 cm⁻¹, 3.5 km/s, 58 ps, 3.6%; branch 3 at q = (1/21, 0, 0), ×6, 17 cm⁻¹, 3.6 km/s, 19 ps, 2.9%; branch 1 at q = (0, 1/21, 1/3), ×6, 13 cm⁻¹, 1.9 km/s, 53 ps, 2.3%; branch 2 at q = (1/21, 0, 1/3), ×6, 13 cm⁻¹, 2.0 km/s, 42 ps, 2.0%; branch 3 at q = (0, 1/21, 1/3), ×6, 23 cm⁻¹, 3.2 km/s, 14 ps, 1.7%; branch 2 at q = (1/21, 0, 0), ×6, 10 cm⁻¹, 2.3 km/s, 28 ps, 1.7%; branch 1 at q = (1/21, 1/21, 1/3), ×12, 17 cm⁻¹, 1.9 km/s, 23 ps, 1.4%; branch 2 at q = (1/21, 1/21, 1/3), ×12, 19 cm⁻¹, 2.0 km/s, 18 ps, 1.4%. The modes nearest Γ also stand for the longer waves that the mesh misses, so their shares, and those of the lowest frequencies, depend on the mesh. The four-phonon rates are sampled at random, so the lifetime and share of a mode that is scattered mostly that way can be far off.", "It would be 48% higher without four-phonon scattering, 1% higher with one isotope of each element, and the same by relaxation times. Tunnelling between modes gives 14% of it, or 0.13 W/(m K), which is left out of the shares of the heat above. Our own correction for the longest sound waves, which phono3py's mesh samples poorly, gives 6% of the conductivity. In grains of 100 nm, whose walls scatter every phonon, it is 0.83 W/(m K), or 87% as much. Of the heat in those grains, tunnelling aside, half is carried below 83 cm⁻¹ and nine tenths below 139, and the lowest three branches carry 32%. With the bulk crystal's tunnelling, the conductivity within such a grain is 1.00 W/(m K) along a, 1.00 along b and 0.50 along c. Tunnelling isn't calculated again for the mean values without four-phonon scattering, with one isotope of each element and in grains, but is held at 0.13 W/(m K).", "By the fitted force constants, the lowest optical mode at Γ is 45 cm⁻¹, moving the atoms mostly perpendicular to c, with 51% of its kinetic energy on Tl, 39% on Sm and 10% on S; and the lowest mode of the waves that double the cell, at q = (0, 0, 3/2), is 32 cm⁻¹, moving the atoms mostly perpendicular to c, with 100% of its kinetic energy on Tl. Under 40 cm⁻¹ the fit can be off by tens of cm⁻¹, and can hide a weak instability.", "At 600 K its phonons are strongly damped. Heat then also shifts their frequencies, which is left out, and can change the value by a third or more. The 4f levels of Sm, which scatter phonons and hold heat in a real crystal, are left out.", "A separate calculation of its harmonic spectrum, by frozen waves, found no imaginary mode at its own wavevectors."]}, "run_times": {"this_property": ["Drawing of randomly displaced supercells: 1 s on 4 vCPUs (AMD EPYC).", "Our DFT code, r²SCAN+rVV10 single point, 56 runs: from 6 s (20 atoms, 18 k-points) to 18 s (32 atoms, 24 k-points) on 16 vCPUs (AMD EPYC), summing to 10 min.", "Our DFT code, r²SCAN+rVV10 single point, 56 runs: from 8 s (16 atoms, 2×2×2 k-mesh) to 24 s (24 atoms, 12 k-points) on 4 vCPUs (AMD EPYC), summing to 16 min.", "Our DFT code, r²SCAN DFPT permittivity and Born charges with their ground state (4 atoms, 196 k-points, 256-point k-mesh for the field's response in a reduced basis, 1,920-point k-mesh for the sum of the electric susceptibility): 3.8 min on 4 vCPUs (Intel Xeon 6975P-C).", "phono3py and FourPhonon, phonon Boltzmann transport with three-phonon scattering and randomly sampled four-phonon processes, after a fit of force constants to given forces (4 atoms, 3,969 three-phonon q-points): 3.4 min on 16 vCPUs (AMD EPYC).", "Together these used 4.9 vCPU-hours."]}}